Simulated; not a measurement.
{"formula": "Ba2Pt3AgIn4", "space_group": "P-4m2", "property": "plasma frequency and Fermi velocity", "method": {"name": "r²SCAN", "program": "Our DFT code and BoltzTraP2 26.3.1", "known_error": "In our tests on 28 metals, its plasma frequencies missed the measured ones by 13% in the median and were mostly too high, most of all in the magnets Fe and FeSn, at 1.7 and 2.6 times the measured."}, "notes": ["BoltzTraP2 interpolated the bands from 1365 irreducible k-points. The sums over the Fermi surface are at 300 K, without spin–orbit coupling. The plasma frequency is Drude's, unscreened. All electrons are taken to have one mean free path λ, which isn't calculated. Correlations that make electrons heavier are left out."], "values": {"plasma_frequency_eV": 3.89, "rms_fermi_velocity_1e5_m_per_s": 5.22, "resistivity_times_mean_free_path_1e-16_ohm_m2": 18.1, "lowest_plasma_frequency_eV": 3.05, "highest_plasma_frequency_eV": 4.25, "resistivity_times_mean_free_path_along_best_axis_1e-16_ohm_m2": 14.7, "resistivity_times_mean_free_path_along_worst_axis_1e-16_ohm_m2": 33.9}, "structure": {"cell": {"a": 4.863, "c": 10.578}, "sites": [["Ba", "2g", 0, 0.5, 0.2423], ["Pt", "1a", 0, 0, 0], ["Pt", "2g", 0, 0.5, 0.623], ["Ag", "1b", 0.5, 0.5, 0], ["In", "1c", 0.5, 0.5, 0.5], ["In", "1d", 0, 0, 0.5], ["In", "2g", 0, 0.5, 0.8774]], "relaxed_in": "r²SCAN", "starting_structure": "a calculated one from the Alexandria database"}, "ground_state": {"method": "r²SCAN", "program": "our DFT code", "energy_above_hull_meV_per_atom": 19, "magnetic_order": "none"}, "repeats": [{"of": "a sum over the Fermi surface", "report": ["Fermi surface at 300 K, on the structure that our DFT code relaxed, by BoltzTraP2 on VASP's bands in r²SCAN without spin–orbit coupling.", "The plasma frequency is 4.25 eV in the ab plane and 3.05 along c, with a root mean square of 3.89. The root-mean-square velocity is 5.22 × 10⁵ m/s. On its own k-mesh and at 300 K, this sum has 0.53 states per eV and atom at the Fermi level.", "With one mean free path for all electrons, the resistivity times that path is 14.7 × 10⁻¹⁶ Ω m² in the ab plane and 33.9 along c, with a harmonic mean of 18.1.", "Each run chooses its own uniform k-mesh, which here has 17,496 points, so part of any difference from another run may be the mesh's."], "run_times": {"this_calculation": ["BoltzTraP2, band interpolation and Boltzmann transport, 5 runs (10 atoms): from 4 s (9 bands, 40 irreducible k-points) to 19 s (10 bands, 1,365 irreducible k-points) on 4 vCPUs (AMD EPYC), summing to 41 s."]}}], "notes_on_the_results": {"notes": ["The plasma frequency is 4.25 eV in the ab plane and 3.05 along c, with a root mean square of 3.89. On their own k-mesh, these sums have 0.53 states per eV and atom at the Fermi level.", "The resistivity times λ is 14.7 × 10⁻¹⁶ Ω m² in the ab plane and 33.9 along c, with a harmonic mean of 18.1."]}, "run_times": {"this_property": ["Our DFT code, r²SCAN single point with band energies (10 atoms, 192 k-points, bands at 40 k-points): 34 s on 4 vCPUs (AMD EPYC).", "Our DFT code, r²SCAN single point with band energies, 9 runs (10 atoms, 192 k-points): from 13 s (bands at 92 k-points) to 50 s (bands at 320 k-points) on 16 vCPUs (AMD EPYC), summing to 5.5 min.", "BoltzTraP2, band interpolation and Boltzmann transport, 5 runs (10 atoms): from 5 s (9 bands, 40 irreducible k-points) to 12 s (10 bands, 1,365 irreducible k-points) on 4 vCPUs (AMD EPYC), summing to 36 s.", "Together these used 93 vCPU-minutes."]}}